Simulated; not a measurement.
{"step": "SiH2Cl2* → SiH2Cl* + Cl*", "face": "C54-TiSi₂(131)", "about": "Part of a network of reactions for the thermal atomic layer deposition of TiSi2 on itself. The slab was cut from the crystal at rev-vdW-DF2's lattice (a = 4.805, b = 8.267, c = 8.541 Å), and is 7.5 Å thick, with its lowest 50% of atoms held and Si and Ti outermost. In rev-vdW-DF2 its surface energy is 10% above that of the lowest face that was tried, (111), at chemical potentials midway between those of the film's equilibria with its two neighbouring solids. In rev-vdW-DF2's tests of this slab with Cl, CO and an adatom, a finer k-mesh than the energies' moved an energy of adsorption by up to 0.01 eV (0.8%), a wider cell (where the site was the same) by 0.008 eV (0.5%), and more held layers by 0.01 eV (0.7%), where the percentages are of those energies' mean size. By rev-vdW-DF2's static energies this ending would take up more Si even at the film's Si-poor limit, so a lone fragment here binds to a face that would probably be partly covered. The film is taken to be this form of the crystal, though it may grow in another, or be amorphous.", "method": "Plane-wave PAW DFT in our DFT code. rev-vdW-DF2 made the structures and vibrations, from starts that learned potentials proposed, and r²SCAN+rVV10, optB88-vdW and RPBE are single points on those structures. optB88-vdW is close kin to rev-vdW-DF2, so their agreement shows little, and RPBE has no dispersion, so it binds large fragments too weakly. A star marks what is adsorbed. Each fragment is alone in its cell on a clean face, where a film that grows is crowded and rough. Energies are electronic, with no zero-point energy unless they say so. The slab is Ti24Si48, with its lowest 36 atoms held, in a cell of 1.11 nm² by 25 Å, with a dipole correction. Its k-mesh is 2×2 shifted for structures and 3×3 shifted for energies, which are extrapolated from a Gaussian smearing of 0.2 eV. Each energy had a search for lower electronic states. rev-vdW-DF2's also tested for a magnet, and the other methods have spin only where it found one. Wavenumbers are with the slab held still, so by the reduced mass the stretch of a bond to one of its atoms is too low, by up to about half where that atom is much the lighter. Reactants and products are each at their lowest found, and apart, from runs that aren't among those timed here. For a metal complex that any cycle doses, a whole silane, H2, O2, O3 and N2O, that is only among the forms in which it lands from the gas. Free molecules and solids were relaxed in rev-vdW-DF2 too, in cells and meshes of their own, and each method has one cutoff for them and the slab. Atoms count as bonded within 1.22 times the sum of their covalent radii plus 0.1 Å, and hollows of different stacking aren't told apart.", "search": "The learned potential PET-MAD began 18 scans and 40 guesses with the bonds half made, and refined the lowest, which it also tried at 24 other places. Another learned potential climbed from 32 copies of the lowest tops. DFT tried 3 of the lowest paths, and a lower one may exist. Moves between sites and conformers are taken to be faster than the step. One calculator jumped between all these structures, which is the likely cause of any warning on its trajectory's energy.", "known_errors": ["Against 15 barriers of small molecules on Ru, Rh, Ir and NiAl, derived from measurements (three are those of functionals that match molecular beams, one of them RPBE), the mean absolute error was 0.41 eV (46% of the mean size) in rev-vdW-DF2, 0.50 (55%) in r²SCAN+rVV10, 0.35 (39%) in optB88-vdW and 0.16 (18%) in RPBE. On average rev-vdW-DF2 put the 7 from the gas 0.56 eV (77%) too low, the 5 splittings on the surface 0.29 eV (31%) too low and the 3 recombinations 0.28 eV (22%) too high. In rev-vdW-DF2, 29 differences between them of over 0.2 eV (0.87 on average) were 58% off, and 86% had the right sign. So rev-vdW-DF2 missed our pass mark (0.2 eV and 25%, with differences under 50% off and 85% right in sign). RPBE met it. Trends between faces are barely tested. No measured case had a halogen, a precursor or a large ligand, or was on Mo or a silicide.", "A random 162 steps were searched again on PET-MAD alone, about three times as hard and from another seed. In rev-vdW-DF2 its top was over 0.1 eV lower (about 14% of a typical barrier) in 24, and that much higher in 11. Only 10 of the lower ones were converged saddles that lead to the products, and those were at most 0.5 eV lower.", "As a test of the program alone, VASP made r²SCAN+rVV10 single points on the same structures for 1099 steps of smaller fragments without spin. Its barriers differed from our DFT code's by a mean 0.004 eV (0.6% of their mean size), and by at most 0.03."], "outcome": "The top is a saddle that was converged on DFT's forces, with a negative curvature along its mode. DFT relaxations from its two sides gave the structures before and after it. Those could stop at 0.05 eV/Å, so either may be a shelf and no true minimum.", "top_above_the_reactants_eV": {"rev-vdW-DF2": 0.36, "r²SCAN+rVV10": 0.44, "optB88-vdW": 0.31, "RPBE": 0.31, "range": "0.13 eV, 37% of their mean size (0.13 eV without RPBE)"}, "top_above_the_free_molecule_eV": {"rev-vdW-DF2": -1.29, "r²SCAN+rVV10": -1.22, "optB88-vdW": -1.27, "RPBE": -0.34, "range": "0.95 eV, 92% of their mean size (0.07 eV without RPBE)", "signs": "agree"}, "reaction_energy_eV": {"rev-vdW-DF2": -1.15, "r²SCAN+rVV10": -1.28, "optB88-vdW": -1.16, "RPBE": -1.25, "range": "0.13 eV, 11% of their mean size (0.13 eV without RPBE)", "signs": "agree"}, "rates": {"about": "By transition-state theory, at kT/h over the highest in free energy of the top and the two sides, with no tunnelling, diffusion or count of equivalent paths. Where two fragments meet, a constant is per site, and is to be multiplied by both coverages. The adsorbate's atoms vibrate harmonically on a rigid slab, with imaginary modes and those under 50 cm⁻¹ raised to that, which understates the entropy of what is loosely bound.", "°C": [200, 300, 400], "forward": {"rev-vdW-DF2_zero_point_change_to_the_top_eV": 0.0, "rev-vdW-DF2_prefactor_over_the_top_at_300_°C_per_s": "4.6e+12", "log10_rate_constant_per_s": {"rev-vdW-DF2": [8.8, 9.5, 10.0], "r²SCAN+rVV10": [7.9, 8.8, 9.4], "optB88-vdW": [9.3, 9.9, 10.3], "RPBE": [9.3, 9.9, 10.3], "range": [1.4, 1.1, 0.9], "range_without_RPBE": [1.4, 1.1, 0.9]}}, "backward": {"rev-vdW-DF2_zero_point_change_to_the_top_eV": 0.0, "rev-vdW-DF2_prefactor_over_the_top_at_300_°C_per_s": "7.1e+12", "log10_rate_constant_per_s": {"rev-vdW-DF2": [-3.3, -0.4, 1.6], "r²SCAN+rVV10": [-5.5, -2.3, 0.0], "optB88-vdW": [-2.9, -0.1, 1.8], "RPBE": [-3.8, -0.9, 1.2], "range": [2.6, 2.2, 1.8], "range_without_RPBE": [2.6, 2.2, 1.8]}}, "from_the_gas": {"about": "Of an ideal gas that is trapped at every collision, and then either leaves or takes this step, on 15 sites a nm².", "collisions_per_site_and_s_at_10_Pa": [8000.0, 7300.0, 6700.0], "log10_chance_per_collision": {"rev-vdW-DF2": [0.0, 0.0, 0.0], "r²SCAN+rVV10": [0.0, 0.0, 0.0], "optB88-vdW": [0.0, 0.0, 0.0], "RPBE": [-0.6, -1.0, -1.3], "range": [0.6, 1.0, 1.3], "range_without_RPBE": [0.0, 0.0, 0.0]}}}, "in_rev-vdW-DF2": {"apart": {"SiH2Cl2*": "Si to 2 Ti; H to 1 Ti; Cl to 1 Ti", "Cl*": "Cl to 1 Ti", "SiH2Cl*": "Si to 3 Si and 2 Ti; H to 1 Ti (×2)"}, "along_the_path": {"before": {"eV_against_the_top_on_the_structures_mesh": -0.36, "parting_Si2–Cl5_Å": 2.46, "bonded": "Si to 2 Ti; H to 1 Ti; Cl to 1 Ti"}, "top": {"eV_against_the_top_on_the_structures_mesh": 0.0, "parting_Si2–Cl5_Å": 3.73, "bonded": "Si to 1 Ti; H to 1 Ti; Cl to 1 Ti"}, "after": {"eV_against_the_top_on_the_structures_mesh": -0.78, "parting_Si2–Cl5_Å": 4.26, "bonded": "Si to 1 Si and 1 Ti; H to 1 Ti; Cl to 1 Ti"}}, "at_the_top": {"bonds_to_the_slab_Å": {"Si2–Ti(s)": [2.49], "H3–Ti(s)": [1.88], "Cl5–Ti(s)": [2.24]}, "own_bonds_Å": {"Cl1–Si2": 2.09, "Si2–H3": 1.61, "Si2–H4": 1.5}, "bader_charge_e": -0.93, "bader_charges_e": {"Cl1": -0.73, "Si2": 1.62, "H3": -0.61, "H4": -0.64, "Cl5": -0.58}, "work_function_eV": {"clean": 4.38, "with_it": 5.07}, "d_band_centre_of_the_bonded_atoms_when_clean_eV": 1.09, "largest_move_of_a_slab_atom_Å": 0.24, "wavenumbers_cm-1": "59i 49 55 82 108 132 242 304 409 489 529 815 1223 1462 2084", "structure_Å": "Cl1 0.00 0.00 3.50; Si2 -1.04 -1.01 1.99; H3 0.19 -1.42 1.03; H4 -1.47 -2.21 2.77; Cl5 -1.87 2.62 2.30; Ti(s) -0.77 -0.82 -0.48; Ti(s) -1.72 2.19 0.11"}}, "doubts": ["Some of these results are doubtful; see the notes after them."], "notes_on_the_results": {"doubts": ["On PET-MAD the molecule broke as it landed in 22 of 112 tries, so it probably also has a faster way to split than this one."]}, "run_times": ["a search for a fragment's poses with the learned potential PET-MAD (77 atoms): 678 s on 16 vCPUs (AMD EPYC).", "a search for a step's saddles with the learned potential PET-MAD (77 atoms): 1,564 s on 16 vCPUs (Intel Xeon).", "rev-vdW-DF2 search for a saddle and its ends in our DFT code, with the learned potential PET-MAD choosing the steps, 2 runs (77 atoms): 227 to 289 s each on 16 vCPUs (AMD EPYC).", "rev-vdW-DF2 relaxation of a slab in our DFT code (72 atoms): 31 s on 16 vCPUs (AMD EPYC).", "rev-vdW-DF2 single point on a slab in our DFT code, with a search for lower electronic states, 3 runs (72 to 77 atoms): 14 to 344 s each on 16 vCPUs (AMD EPYC).", "r²SCAN+rVV10 single point on a slab in our DFT code, with a search for lower electronic states, 2 runs (72 to 77 atoms): 104 to 127 s each on 16 vCPUs (AMD EPYC).", "optB88-vdW single point on a slab in our DFT code, with a search for lower electronic states, 2 runs (72 to 77 atoms): 31 to 36 s each on 16 vCPUs (AMD EPYC).", "RPBE single point on a slab in our DFT code, with a search for lower electronic states, 2 runs (72 to 77 atoms): 40 to 56 s each on 16 vCPUs (Intel Xeon).", "searches for saddles and their ends with a learned potential, and not DFT (77 atoms): 37 s on one shared H100.", "rev-vdW-DF2 force constants of an adsorbate by finite differences in our DFT code (77 atoms): 325 s on 16 vCPUs (AMD EPYC)."]}